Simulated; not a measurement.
{"formula": "AsTe", "space_group": "C2", "property": "Bader charges", "method": {"name": "r²SCAN+rVV10, with Bader's analysis of the density", "program": "our DFT code", "known_error": "In our tests on over 100 crystals, our DFT code's and VASP's mean charges of an element differed by 0.01 e in the median, and by about 0.3 e at most, in perchlorates, where our DFT code's match a calculation with all the electrons."}, "notes": ["A Bader charge is not an oxidation state: in a salt it's usually smaller, and in an alloy it also counts how the atoms share the space.", "Our own script averages the atoms' charges, and gives any maximum of the density on a bond between two like atoms of a non-metal or metalloid to those atoms.", "The values leave out spin–orbit coupling.", "The remaining notes are on the crystal's structure and ground state.", "Without spin–orbit coupling, a narrow gap in r²SCAN+rVV10 of a compound of Sb, Te, Hg or Tl can be too wide as well as too narrow."], "caution": "The crystal's structure or ground state is in some doubt; see the notes after the results.", "values": {"mean_charges_e": {"As": 0.06, "Te": -0.06}, "mean_basin_volumes_Å3": {"As": 25.3, "Te": 38.7}}, "structure": {"cell": {"a": 7.685, "b": 5.753, "c": 5.791, "beta": 90.57}, "sites": [["As", "4c", 0.1308, 0, 0.3764], ["Te", "4c", 0.1741, 0.4404, 0.2533]], "relaxed_in": "r²SCAN+rVV10", "starting_structure": "a calculated one from the Alexandria database"}, "ground_state": {"method": "r²SCAN+rVV10", "program": "our DFT code", "energy_above_hull_meV_per_atom": 98, "magnetic_order": "none"}, "notes_on_the_results": {"notes": ["The remaining notes are on the crystal's structure and ground state.", "The crystal's relaxation began in space group P1 with 4 atoms in the primitive cell, and ended within 0.03 Å of the higher symmetry of space group C2.", "Another structure of this formula, one built by analogy with a form of SbTe, in space group P-3m1, lies 61 meV per atom below the crystal."]}, "run_times": {"this_property": ["Our DFT code, r²SCAN+rVV10 single point with Bader charges (4 atoms, 320 k-points): 33 s on 4 vCPUs (AMD EPYC)."]}}